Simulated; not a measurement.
{"material": "NiSi on AlN(000-1)", "family": "contacts to nitride semiconductors", "design": {"semiconductor": "AlN", "face": "(000-1)", "contact": "NiSi"}, "name": "NiSi on AlN(000-1)", "semiconductor": "AlN", "semiconductor_face": "(000-1)", "contact": "NiSi", "contact_structure": "MnP type", "contact_space_group": "Pnma", "spin": "none, so any magnetic order is left out", "terminating_element": null, "segregated_element": null, "method": "Periodic cells of alternating semiconductor and contact, each with two interfaces and its own orientation of the contact, which takes the strain. The learned potential PET-MAD chose each cell's endings and arrangement. Our DFT code then relaxed all but the semiconductor's middle in r²SCAN (PAW, 480 eV). A barrier joins r²SCAN's Fermi level to the bulk's HSE06 band edges through the electrostatic potential in that middle, with spin–orbit coupling in the valence edge. It is the named face's, and the interface energy is the mean of that face's and the opposite one's. The interface energy is against the bulk semiconductor and the strained contact, whose strain energy is the learned potential's, at the chemical potentials given, and against the pure element for any added atoms. A relaxation has settled once its forces are under 0.12 eV/Å and the next step promises under 0.03 eV, or once they are under 0.35 eV/Å and two steps have gained under 0.03 eV.", "check_against_measurements": {"summary": "This method failed its comparison with measurements on such contacts. Against published electron barriers of 13 contacts on GaN and AlN, it was 1.16 eV off (root mean square), though studies of n-type and p-type layers differ by more than that among themselves. Within one study, the difference between two contacts was 1.00 eV off, which is worse than the 0.42 eV of predicting none. AlGaN₂, BN, most compounds and interface energies are unchecked. That comparison came before the search was made to favour stoichiometric faces, and a rerun of most of its cases was still worse than predicting none. The calculated gaps of GaN and AlN are 3.15 and 5.61 eV, against a measured 3.43 (Liu et al., MRS Proceedings) and 6.02 (Physical Review B 82, 075208, 2010). So these values are this method's, and aren't known to be a real contact's.", "properties": {}}, "notes": ["on this polar face the barrier is rough, as the potential's slope in the semiconductor's middle is followed in a straight line to the face", "every interface is clean and at 0 K; the search lets the outer 3 to 4 Å of each crystal mix, which for a reactive metal can take up most or all of the contact, as that may be only 11 Å thick", "the search is short and can miss the lowest arrangement, and the barriers have no image lowering or band bending", "the k-mesh is shifted to leave out the zone's centre, so states at a band's very edge aren't sampled; a negative barrier means that the Fermi level lies in the band, and its size is rough", "VASP supplied the band edges' small steps from the k-mesh to the true extrema, and the spin–orbit shift", "the search could add or remove outer atoms, so the element that meets the contact needn't be the one that usually ends this face"], "caution": "Some of these results are doubtful; see the notes after them.", "electron_barrier_eV": 2.29, "hole_barrier_eV": 3.32, "hse06_band_gap_eV": 5.61, "interface_energy_J_per_m2": 2.04, "values_are": "means over the cells", "cells_without_a_result": 0, "barrier_standard_error_eV": 0.3, "barrier_standard_error_is": "from these cells' scatter", "chemical_potentials_against_the_elements_eV": {"Al": -1.63, "N": -1.63, "Ni": -0.48, "Si": -0.48}, "cells": [{"contact_face": "(011)", "contact_strains_percent": [5.3, -4.4], "area_angstrom2": 33.4, "formula": "Al33N36Ni16Si17", "electron_barrier_eV": 2.59, "hole_barrier_eV": 3.02, "interface_energy_J_per_m2": 1.85, "rough_electron_barrier_at_the_opposite_face_eV": 2.01, "k_mesh": [6, 4, 1], "largest_force_eV_per_angstrom": 0.029, "relaxation_settled": true, "thickest_mixed_layer_angstrom": 0.6, "contact_atoms": 33, "contact_atoms_over_3.6_angstrom_from_the_semiconductors": 18, "structure_from_the_learned_potential": {"lattice_angstrom": [[4.659, 2.69, 0.0], [-3.106, 5.38, 0.0], [2.359, -1.111, 33.517]], "species": ["Si", "Si", "Si", "Si", "Ni", "Ni", "Ni", "Ni", "Al", "Al", "Si", "Si", "N", "N", "N", "N", "Al", "Al", "Al", "Al", "N", "N", "N", "N", "Al", "Al", "Al", "Al", "N", "N", "N", "N", "Al", "Al", "Al", "Al", "N", "N", "N", "N", "Al", "Al", "Al", "Al", "N", "N", "N", "N", "Al", "Al", "Al", "Al", "N", "N", "N", "N", "Al", "Al", "Al", "Al", "N", "N", "N", "N", "Al", "Al", "Al", "Al", "N", "N", "N", "N", "Al", "Al", "Si", "Al", "N", "N", "N", "N", "Si", "Si", "Ni", "Ni", "Ni", "Ni", "Si", "Si", "Si", "Si", "Ni", "Ni", "Ni", "Ni", "Si", "Si", "Si", "Si", "Ni", "Ni", "Ni", "Ni"], "cartesian_positions_angstrom": [[1.069, 2.966, -14.109], [0.227, 5.978, -13.99], [4.316, 2.746, -13.06], [-1.326, 3.07, -13.076], [2.381, 3.812, -12.476], [-1.238, 5.213, -12.424], [0.464, 1.958, -12.245], [1.299, 6.132, -12.007], [-1.505, 2.624, -10.406], [0.029, 0.054, -10.38], [1.559, 2.731, -10.369], [-0.073, 5.362, -10.335], [1.491, 6.228, -9.767], [3.047, 3.523, -9.661], [0.052, 3.642, -9.66], [1.634, 0.953, -9.61], [1.546, 6.268, -7.774], [3.095, 3.572, -7.732], [0.007, 3.596, -7.713], [1.566, 0.91, -7.688], [3.103, 5.381, -7.21], [1.557, 8.058, -7.202], [0.012, 5.384, -7.167], [1.546, 2.696, -7.151], [3.104, 5.38, -5.27], [0.006, 5.381, -5.252], [0.001, -0.006, -5.267], [1.552, 2.692, -5.245], [1.556, 6.275, -4.691], [1.552, 0.894, -4.695], [3.11, 3.588, -4.696], [-0.005, 3.586, -4.691], [1.553, 6.276, -2.781], [1.553, 0.897, -2.781], [3.106, 3.586, -2.781], [0.0, 3.586, -2.781], [3.106, 5.38, -2.193], [0.0, 5.38, -2.193], [0.0, 0.0, -2.193], [1.553, 2.69, -2.193], [3.106, 5.38, -0.294], [0.0, 5.38, -0.294], [0.0, 0.0, -0.294], [1.553, 2.69, -0.294], [1.553, 6.276, 0.294], [1.553, 0.897, 0.294], [3.106, 3.586, 0.294], [0.0, 3.586, 0.294], [1.553, 6.276, 2.193], [1.553, 0.897, 2.193], [3.106, 3.586, 2.193], [0.0, 3.586, 2.193], [3.106, 5.38, 2.781], [0.0, 5.38, 2.781], [0.0, 0.0, 2.781], [1.553, 2.69, 2.781], [3.104, 5.379, 4.67], [0.005, 5.38, 4.676], [-0.001, -0.002, 4.683], [1.554, 2.692, 4.671], [1.558, 6.269, 5.295], [1.557, 0.9, 5.261], [3.1, 3.593, 5.288], [-0.004, 3.582, 5.278], [1.549, 0.897, 7.14], [0.01, 3.588, 7.159], [3.106, 3.584, 7.181], [1.549, 6.28, 7.195], [0.005, 0.011, 7.722], [-0.021, 5.371, 7.758], [1.547, 2.68, 7.777], [-1.526, 2.699, 7.834], [4.614, 2.669, 9.601], [0.027, 5.39, 9.642], [3.052, 5.357, 9.638], [1.585, 2.707, 9.667], [1.625, 6.233, 10.052], [3.114, 3.692, 10.115], [-0.073, 3.544, 10.226], [-1.587, 6.247, 10.256], [-1.883, 6.065, 12.016], [0.081, 3.635, 12.049], [-0.708, 1.682, 12.85], [0.07, 5.752, 13.008], [-1.858, 3.942, 13.184], [1.807, 2.497, 13.231], [1.872, 4.657, 13.784], [4.013, 2.318, 13.78], [0.324, 1.78, 14.853], [-0.568, 4.822, 14.907], [-1.491, 2.903, 15.609], [2.499, 1.581, 15.556], [-2.681, 5.092, 15.89], [1.195, 3.714, 15.851], [1.099, 5.832, 16.718], [3.285, 3.53, 16.668], [-0.406, 3.129, 17.61], [-1.309, 6.181, 17.591], [-2.209, 4.236, 18.41], [1.696, 2.952, 18.404], [-0.284, 1.054, 18.651], [0.406, 5.078, 18.784]]}, "structure_relaxed_in_r2scan": {"lattice_angstrom": [[4.659, 2.69, 0.0], [-3.106, 5.38, 0.0], [2.437, -1.124, 33.541]], "species": ["Si", "Si", "Si", "Si", "Ni", "Ni", "Ni", "Ni", "Al", "Al", "Si", "Si", "N", "N", "N", "N", "Al", "Al", "Al", "Al", "N", "N", "N", "N", "Al", "Al", "Al", "Al", "N", "N", "N", "N", "Al", "Al", "Al", "Al", "N", "N", "N", "N", "Al", "Al", "Al", "Al", "N", "N", "N", "N", "Al", "Al", "Al", "Al", "N", "N", "N", "N", "Al", "Al", "Al", "Al", "N", "N", "N", "N", "Al", "Al", "Al", "Al", "N", "N", "N", "N", "Al", "Al", "Si", "Al", "N", "N", "N", "N", "Si", "Si", "Ni", "Ni", "Ni", "Ni", "Si", "Si", "Si", "Si", "Ni", "Ni", "Ni", "Ni", "Si", "Si", "Si", "Si", "Ni", "Ni", "Ni", "Ni"], "cartesian_positions_angstrom": [[1.011, 2.978, -14.1], [0.179, 5.985, -13.993], [4.304, 2.736, -13.061], [-1.344, 3.058, -13.105], [2.382, 3.782, -12.511], [-1.263, 5.167, -12.42], [0.415, 1.939, -12.235], [1.282, 6.11, -12.038], [-1.497, 2.615, -10.464], [0.029, 0.072, -10.43], [1.553, 2.731, -10.407], [-0.084, 5.355, -10.36], [1.489, 6.229, -9.769], [3.042, 3.519, -9.657], [0.051, 3.65, -9.65], [1.641, 0.95, -9.602], [1.548, 6.268, -7.82], [3.094, 3.572, -7.764], [0.009, 3.598, -7.736], [1.57, 0.909, -7.71], [3.104, 5.382, -7.203], [1.558, 8.058, -7.195], [0.016, 5.386, -7.156], [1.547, 2.696, -7.142], [3.103, 5.381, -5.284], [0.009, 5.382, -5.261], [0.001, -0.006, -5.28], [1.552, 2.693, -5.254], [1.558, 6.276, -4.68], [1.552, 0.894, -4.685], [3.111, 3.588, -4.687], [-0.005, 3.587, -4.682], [1.553, 6.276, -2.781], [1.553, 0.897, -2.781], [3.106, 3.586, -2.781], [0.0, 3.586, -2.781], [3.106, 5.38, -2.193], [0.0, 5.38, -2.193], [0.0, 0.0, -2.193], [1.553, 2.69, -2.193], [3.106, 5.38, -0.294], [0.0, 5.38, -0.294], [0.0, 0.0, -0.294], [1.553, 2.69, -0.294], [1.553, 6.276, 0.294], [1.553, 0.897, 0.294], [3.106, 3.586, 0.294], [0.0, 3.586, 0.294], [1.553, 6.276, 2.193], [1.553, 0.897, 2.193], [3.106, 3.586, 2.193], [0.0, 3.586, 2.193], [3.106, 5.38, 2.781], [0.0, 5.38, 2.781], [0.0, 0.0, 2.781], [1.553, 2.69, 2.781], [3.097, 5.378, 4.679], [-0.0, 5.38, 4.682], [-0.008, -0.003, 4.694], [1.55, 2.693, 4.679], [1.551, 6.267, 5.288], [1.551, 0.9, 5.246], [3.094, 3.594, 5.282], [-0.01, 3.583, 5.262], [1.538, 0.894, 7.136], [-0.001, 3.59, 7.152], [3.097, 3.583, 7.197], [1.54, 6.278, 7.21], [-0.001, 0.01, 7.7], [-0.034, 5.371, 7.743], [1.53, 2.677, 7.749], [-1.531, 2.704, 7.804], [4.603, 2.668, 9.597], [0.007, 5.389, 9.65], [3.045, 5.355, 9.624], [1.562, 2.703, 9.656], [1.613, 6.226, 9.994], [3.09, 3.684, 10.029], [-0.085, 3.545, 10.21], [-1.609, 6.252, 10.236], [-1.854, 6.088, 12.023], [0.098, 3.652, 12.055], [-0.655, 1.729, 12.926], [0.078, 5.766, 13.022], [-1.831, 3.964, 13.188], [1.839, 2.515, 13.223], [1.889, 4.675, 13.75], [4.051, 2.33, 13.744], [0.394, 1.772, 14.894], [-0.529, 4.818, 14.924], [-1.443, 2.893, 15.616], [2.559, 1.581, 15.572], [-2.627, 5.084, 15.905], [1.248, 3.717, 15.839], [1.154, 5.824, 16.729], [3.331, 3.52, 16.674], [-0.359, 3.137, 17.619], [-1.269, 6.168, 17.606], [-2.17, 4.228, 18.446], [1.745, 2.944, 18.39], [-0.253, 1.054, 18.665], [0.446, 5.071, 18.802]]}}, {"contact_face": "(110)", "contact_strains_percent": [1.7, -3.4], "area_angstrom2": 33.4, "formula": "Al36N36Ni21Si20", "electron_barrier_eV": 1.98, "hole_barrier_eV": 3.63, "interface_energy_J_per_m2": 2.23, "rough_electron_barrier_at_the_opposite_face_eV": 2.67, "k_mesh": [6, 4, 1], "largest_force_eV_per_angstrom": 0.09, "relaxation_settled": true, "thickest_mixed_layer_angstrom": 0.0, "contact_atoms": 41, "contact_atoms_over_3.6_angstrom_from_the_semiconductors": 29, "structure_from_the_learned_potential": {"lattice_angstrom": [[4.659, 2.69, 0.0], [-3.106, 5.38, 0.0], [-0.087, -2.03, 37.298]], "species": ["Ni", "Ni", "Si", "Si", "Ni", "Ni", "Si", "Si", "Ni", "Ni", "Ni", "Al", "Al", "Al", "Al", "N", "N", "N", "N", "Al", "Al", "Al", "Al", "N", "N", "N", "N", "Al", "Al", "Al", "Al", "N", "N", "N", "N", "Al", "Al", "Al", "Al", "N", "N", "N", "N", "Al", "Al", "Al", "Al", "N", "N", "N", "N", "Al", "Al", "Al", "Al", "N", "N", "N", "N", "Al", "Al", "Al", "Al", "N", "N", "N", "N", "Al", "Al", "Al", "Al", "N", "N", "N", "N", "Al", "Al", "Al", "Al", "N", "N", "N", "N", "Si", "Si", "Si", "Ni", "Ni", "Si", "Ni", "Ni", "Si", "Si", "Ni", "Ni", "Si", "Si", "Ni", "Ni", "Si", "Si", "Ni", "Ni", "Si", "Si", "Ni", "Ni", "Si", "Si", "Ni", "Ni", "Si", "Si"], "cartesian_positions_angstrom": [[1.324, 5.661, -14.931], [0.505, 1.697, -14.943], [2.937, 3.913, -14.501], [1.861, 7.695, -13.895], [2.759, 1.83, -13.624], [-1.204, 3.224, -13.474], [0.252, 4.909, -13.001], [0.704, 2.358, -12.69], [2.225, 4.012, -12.352], [-1.636, 5.717, -12.114], [1.527, 6.398, -11.932], [-1.545, 2.709, -10.342], [-0.002, 0.031, -10.199], [0.018, 5.342, -10.215], [1.554, 2.693, -10.248], [3.106, 3.611, -9.693], [1.552, 6.282, -9.667], [-0.01, 3.564, -9.658], [-1.522, 6.279, -9.656], [3.099, 3.599, -7.744], [1.556, 6.275, -7.732], [-0.006, 3.576, -7.739], [-1.542, 6.275, -7.722], [4.656, 2.694, -7.192], [1.556, 2.69, -7.182], [3.102, 5.381, -7.171], [0.006, 5.372, -7.179], [3.107, 5.38, -5.256], [0.003, 5.377, -5.259], [-0.002, 0.001, -5.264], [1.555, 2.69, -5.261], [1.553, 6.278, -4.692], [1.552, 0.894, -4.696], [3.106, 3.586, -4.691], [0.001, 3.586, -4.69], [1.553, 6.276, -2.781], [1.553, 0.897, -2.781], [3.106, 3.586, -2.781], [0.0, 3.586, -2.781], [3.106, 5.38, -2.193], [0.0, 5.38, -2.193], [0.0, 0.0, -2.193], [1.553, 2.69, -2.193], [3.106, 5.38, -0.294], [0.0, 5.38, -0.294], [0.0, 0.0, -0.294], [1.553, 2.69, -0.294], [1.553, 6.276, 0.294], [1.553, 0.897, 0.294], [3.106, 3.586, 0.294], [0.0, 3.586, 0.294], [1.553, 6.276, 2.193], [1.553, 0.897, 2.193], [3.106, 3.586, 2.193], [0.0, 3.586, 2.193], [3.106, 5.38, 2.781], [0.0, 5.38, 2.781], [0.0, 0.0, 2.781], [1.553, 2.69, 2.781], [3.107, 5.377, 4.668], [0.002, 5.381, 4.671], [0.001, 0.0, 4.673], [1.554, 2.691, 4.67], [1.558, 6.274, 5.284], [1.553, 0.898, 5.279], [3.105, 3.587, 5.289], [-0.003, 3.585, 5.277], [-0.004, 3.588, 7.155], [1.552, 0.901, 7.162], [1.56, 6.273, 7.168], [3.104, 3.584, 7.176], [0.004, 5.378, 7.769], [-3.102, 5.376, 7.783], [1.536, 2.698, 7.784], [-1.542, 2.687, 7.814], [-0.032, 5.409, 9.639], [-3.052, 5.387, 9.661], [1.505, 2.657, 9.662], [-1.533, 2.676, 9.694], [1.572, 6.271, 10.25], [3.088, 3.534, 10.236], [1.561, 0.905, 10.268], [-0.013, 3.627, 10.348], [3.026, 3.177, 11.971], [1.353, 6.22, 12.027], [-0.153, 4.024, 12.16], [-0.884, 6.338, 12.288], [3.101, 5.122, 13.031], [0.278, 1.264, 13.33], [1.472, 3.19, 13.655], [-2.318, 4.532, 13.873], [-0.046, 6.731, 14.372], [1.964, 5.137, 14.918], [-0.179, 4.64, 15.359], [3.675, 3.413, 15.21], [0.544, 2.452, 15.726], [-2.206, 5.195, 16.173], [2.434, 1.541, 16.661], [-1.464, 2.924, 16.758], [0.939, 5.182, 17.251], [3.016, 3.507, 17.585], [0.76, 3.065, 18.097], [1.5, 7.172, 18.142], [-1.641, 6.19, 18.603], [-1.251, 3.561, 19.06], [0.278, 5.277, 19.518], [-0.542, 1.314, 19.547], [1.872, 3.554, 20.046], [0.849, 7.265, 20.43], [1.692, 1.432, 20.891], [2.45, 5.516, 21.02], [-0.669, 4.548, 21.456], [-0.294, 1.916, 21.888]]}, "structure_relaxed_in_r2scan": {"lattice_angstrom": [[4.659, 2.69, 0.0], [-3.106, 5.38, 0.0], [-0.078, -1.895, 37.343]], "species": ["Ni", "Ni", "Si", "Si", "Ni", "Ni", "Si", "Si", "Ni", "Ni", "Ni", "Al", "Al", "Al", "Al", "N", "N", "N", "N", "Al", "Al", "Al", "Al", "N", "N", "N", "N", "Al", "Al", "Al", "Al", "N", "N", "N", "N", "Al", "Al", "Al", "Al", "N", "N", "N", "N", "Al", "Al", "Al", "Al", "N", "N", "N", "N", "Al", "Al", "Al", "Al", "N", "N", "N", "N", "Al", "Al", "Al", "Al", "N", "N", "N", "N", "Al", "Al", "Al", "Al", "N", "N", "N", "N", "Al", "Al", "Al", "Al", "N", "N", "N", "N", "Si", "Si", "Si", "Ni", "Ni", "Si", "Ni", "Ni", "Si", "Si", "Ni", "Ni", "Si", "Si", "Ni", "Ni", "Si", "Si", "Ni", "Ni", "Si", "Si", "Ni", "Ni", "Si", "Si", "Ni", "Ni", "Si", "Si"], "cartesian_positions_angstrom": [[1.312, 5.526, -15.068], [0.505, 1.565, -14.992], [2.922, 3.793, -14.582], [1.815, 7.519, -14.07], [2.752, 1.709, -13.698], [-1.194, 3.106, -13.583], [0.271, 4.808, -13.081], [0.727, 2.26, -12.708], [2.233, 3.928, -12.425], [-1.684, 5.562, -12.36], [1.527, 6.33, -12.041], [-1.562, 2.694, -10.366], [0.04, 0.026, -10.296], [-0.017, 5.366, -10.276], [1.548, 2.693, -10.266], [3.126, 3.592, -9.706], [1.543, 6.279, -9.673], [-0.023, 3.578, -9.68], [-1.53, 6.295, -9.622], [3.109, 3.595, -7.786], [1.55, 6.28, -7.77], [-0.01, 3.587, -7.779], [-1.545, 6.282, -7.741], [4.656, 2.694, -7.175], [1.554, 2.705, -7.178], [3.102, 5.382, -7.177], [0.006, 5.376, -7.167], [3.105, 5.382, -5.277], [0.003, 5.38, -5.271], [-0.003, 0.003, -5.274], [1.553, 2.698, -5.277], [1.553, 6.279, -4.678], [1.552, 0.9, -4.683], [3.104, 3.59, -4.678], [-0.002, 3.587, -4.678], [1.553, 6.276, -2.781], [1.553, 0.897, -2.781], [3.106, 3.586, -2.781], [0.0, 3.586, -2.781], [3.106, 5.38, -2.193], [0.0, 5.38, -2.193], [0.0, 0.0, -2.193], [1.553, 2.69, -2.193], [3.106, 5.38, -0.294], [0.0, 5.38, -0.294], [0.0, 0.0, -0.294], [1.553, 2.69, -0.294], [1.553, 6.276, 0.294], [1.553, 0.897, 0.294], [3.106, 3.586, 0.294], [0.0, 3.586, 0.294], [1.553, 6.276, 2.193], [1.553, 0.897, 2.193], [3.106, 3.586, 2.193], [0.0, 3.586, 2.193], [3.106, 5.38, 2.781], [0.0, 5.38, 2.781], [0.0, 0.0, 2.781], [1.553, 2.69, 2.781], [3.105, 5.374, 4.674], [-0.001, 5.378, 4.68], [0.0, -0.002, 4.684], [1.552, 2.689, 4.679], [1.557, 6.269, 5.274], [1.553, 0.897, 5.272], [3.103, 3.585, 5.279], [-0.006, 3.582, 5.267], [-0.008, 3.584, 7.16], [1.553, 0.898, 7.171], [1.564, 6.263, 7.174], [3.1, 3.582, 7.181], [0.005, 5.373, 7.746], [-3.105, 5.37, 7.746], [1.534, 2.697, 7.759], [-1.54, 2.681, 7.805], [-0.038, 5.402, 9.641], [-3.056, 5.38, 9.634], [1.499, 2.656, 9.66], [-1.528, 2.67, 9.724], [1.565, 6.269, 10.205], [3.09, 3.517, 10.2], [1.549, 0.9, 10.201], [-0.004, 3.629, 10.329], [3.073, 3.137, 11.949], [1.326, 6.235, 11.992], [-0.153, 4.007, 12.182], [-0.895, 6.309, 12.267], [3.05, 5.103, 12.938], [0.275, 1.325, 13.304], [1.517, 3.206, 13.64], [-2.33, 4.539, 13.805], [-0.028, 6.759, 14.351], [1.977, 5.158, 14.866], [-0.168, 4.664, 15.312], [3.672, 3.444, 15.176], [0.536, 2.47, 15.686], [-2.198, 5.219, 16.099], [2.439, 1.567, 16.614], [-1.462, 2.955, 16.714], [0.956, 5.197, 17.201], [3.024, 3.529, 17.534], [0.767, 3.078, 18.048], [1.511, 7.191, 18.086], [-1.637, 6.208, 18.552], [-1.24, 3.582, 19.001], [0.288, 5.296, 19.45], [-0.534, 1.33, 19.487], [1.893, 3.564, 19.991], [0.869, 7.283, 20.395], [1.707, 1.441, 20.824], [2.455, 5.534, 20.948], [-0.676, 4.57, 21.418], [-0.28, 1.925, 21.818]]}}], "notes_on_the_results": {"known_limit": "This design's search didn't favour stoichiometric faces.", "notes": ["in cell 1 one or more of the contact's atoms have at least four N neighbours, as in their nitride, which the mixed layer's thickness can miss; the barrier is that of this reacted interface", "in cell 1 the two interfaces together hold much more N than the semiconductor's formula gives, as the search could add and remove atoms; a real contact with less N to draw on could have another barrier", "the chemical potentials given are in the middle of the range that the two crystals allow; the search could add or remove atoms at those, as if from a reservoir, and the interface energy includes what that gained; had the two crystals been their only source, with pure elements left over, the same cells would give about 2.7 J/m², or less if those elements reacted in turn"]}, "run_times": ["structure search with the learned potential PET-MAD, 2 runs (102 to 113 atoms): 385 to 592 s each on 16 vCPUs (AMD EPYC, Intel Xeon).", "r²SCAN relaxation in our DFT code, 2 runs (102 to 113 atoms): 99 to 118 s each on 16 vCPUs (AMD EPYC).", "r²SCAN single point in our DFT code (102 atoms): 221 s on 16 vCPUs (AMD EPYC).", "r²SCAN single point in our DFT code (113 atoms): 70 s on 16 vCPUs (AMD EPYC)."]}